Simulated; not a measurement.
{"title": "Selective deposition: binding and first reactions of Mo(CO)₆ [hexacarbonylmolybdenum] on θ-TaN(0001), with a full layer of NH in the places of the next N", "notation": "A star marks what is bound to the surface. CO is carbonyl.", "series": [{"series": "Selective deposition: Mo(CO)₆ [hexacarbonylmolybdenum] on each surface", "what_changes": "the surface"}, {"series": "Selective deposition: each precursor on θ-TaN(0001), with a full layer of NH in the places of the next N", "what_changes": "the precursor"}], "method": {"slab": "The slab was cut from the bulk crystal, with 7 atomic layers, and Ta outermost on both sides. The lowest 3 are held at the bulk's places. For this record DFT relaxed all but the 36 held atoms of the slab's 108 (Ta₄₈N₄₈H₁₂), in a periodic cell of 10.15 by 10.15 Å at 120° (0.89 nm²) that is 32.5 Å high.", "dft": "Plane-wave PAW DFT, with a cutoff of 540 eV (around which the plane waves fade out), a 3×3 mesh of k-points shifted from Γ by 0.5 and 0.5 of a step, Gaussian smearing of 0.2 eV and a dipole correction. Each gas is one molecule in a box, at the same cutoff. Structures were converged on r²SCAN+rVV10's own forces, to 0.03 eV/Å unless a doubt says otherwise, by our optimiser, in which a learned potential only chooses the next point. Each energy is then a single point with a search for lower electronic states, magnetic ones included. The values in optB88-vdW, rev-vdW-DF2 and RPBE are such single points on r²SCAN+rVV10's structures, and not those methods' own minima or saddles. RPBE has no dispersion term, so can put a state that dispersion binds, as it does a large adsorbed molecule, far too high.", "search_for_poses": "Poses of the whole molecule were proposed by the learned potential PET-MAD-S 1.6.0 and another learned potential, from 240 starts and by brief heating. DFT relaxed 6 of the lowest. The bound state is the lowest that stayed whole, of those and of the reactions' own starts, and a lower one may exist.", "search_for_reactions": "The sorts of reaction were chosen by rule, from the molecule's groups and the face's sites. Each was searched with the potential PET-MAD (PET-MAD-S 1.6, learned from r²SCAN without spin), with D3(BJ) added, from many docked starts at a few sites of each kind and from the lowest poses, by climbing from half-made bonds and by driving them. DFT followed the likeliest paths of the likeliest sorts, going by their tops and by how firmly their products are held. A product is its own path's, and a lower one may lie at another site. A saddle has a negative curvature in DFT, and was followed down on both sides. No barrier was searched for between the gas, the bound state and a path's own start. A lower path, or another reaction altogether, may exist.", "warnings": "The optimiser's points go through the program's interface for dynamics, which can warn of a trajectory's energy whenever the search jumps to an unrelated structure. A real change of electronic state at a given structure shows against its single point, and is then listed as a doubt.", "states": "All of these are r²SCAN+rVV10's, unless a key names another method. An atom's number is its place in the cell, and a bonded neighbour is any atom within about 1.3 times the sum of the covalent radii, which at a saddle can be a mere contact. Energies count from the surface before the step, with any arriving gas far away. An imaginary wavenumber is from DFT's curvature along a direction that the optimiser's model gave, so its size is a lower limit. Atoms' moments are Hirshfeld's. Where a molecule has no bound empty level, its LUMO is a state of its box. The dipole is the whole cell's, and is positive where its positive end is on top. Lists of vibrations hold the other atoms still, and so can give a smaller imaginary one. Positions are those of the molecule and the atoms that hold it, with the vacuum along +z."}, "known_errors": ["This method's transition states missed our check against measurements: r²SCAN+rVV10 put 18 of 19, mostly of small molecules on silicon and metals, lower against the gas than experiments do, and was off by 0.38 eV on average (76% of their mean size, or 3.7 decades in a rate at 250 °C), and rev-vdW-DF2 by 0.30 eV (59%). A second check judged r²SCAN+rVV10's mean errors by pass marks that we fixed beforehand. Its measurements are mostly of small molecules, and its desorptions mostly of weakly bound ones, near 200 K. The 55 free-energy barriers to desorption from metals were 22% off, mostly too high, which passes, but is no better than guessing one value for all (rev-vdW-DF2 was 30% off, mostly too low, and misses). Without Au and Ag r²SCAN+rVV10's error is 32%, which would miss. The 31 on bare oxides and graphite were 18% off, which passes (rev-vdW-DF2 was 29% off, and misses). The 20 prefactors of desorption were 1.5 decades off, mostly too high, which only just passes, but is no better than guessing one value for all. The 16 free-energy barriers to a first reaction on metals were 26% off, mostly too low, which misses (rev-vdW-DF2 was 26% off, mostly too low, and misses). The 14 free-energy barriers to a layer's decomposition on metals were 51% off, mostly too high, which misses, and is no better than guessing one value for all (rev-vdW-DF2 was 50% off, and misses). The worst was four times too high, in a perfect layer that left its fragments no free site, and 3 more layers gave no value. The 10 chances that a precursor reacts at a collision were 4.2 decades off, too high in 8, which misses, and is no better than guessing one value for all (rev-vdW-DF2 was 4.0 decades off, too high in 8, and misses). About half of those references are our estimates from the dose that saturates a face, whereas the calculation is for its best site. The 12 chances that H₂ or CH₄ reacts at a collision with a metal were 1.6 decades off, too high in 12, which passes (rev-vdW-DF2 was 1.0 decades off, too high in 10, and passes). The 43 full layers' densities were 27% off, which misses. On metals the outcome was right for 42 of 43 molecules that react on heating, and 18 of 27 that leave whole, which misses. Another 5 of its slowest cases hadn't ended. No rate was checked for a precursor of Mo, Ru or Hf, on a native oxide, or for any precursor on a layer.", "In r²SCAN+rVV10, 39 bound states moved by 0.02 eV on average (1% of the binding), and by 0.2 eV at most. The tops of 34 fastest reactions moved by 0.11 eV (11% of the barrier): four were lower by 0.1 to 0.5 eV, and three were higher, the worst by 0.8 and 1.2 eV. Once a slower reaction's top fell by 0.5 eV, which made it the fastest. Both searches share their potentials and their rules for sites, so they can miss the same path.", "Outside the rates, energies are electronic ones, extrapolated to no smearing, with no zero-point, thermal or entropy terms and no spin–orbit coupling. They hold for this slab and coverage, and the slab's size wasn't varied for this case.", "The face is one ideal slab, without steps, defects or impurities other than any that its description names, and it carries one such molecule in each cell.", "These are calculated steps on ideal slabs, and no forecast of whether or where a film grows, even where the methods agree. A rule that we built on such steps called 22 of 50 published cases of selective deposition rightly (44%), where always saying “no selectivity” gets 25."], "doubts": ["Some of these results are doubtful; see the notes after them."], "binding": {"value": {"quantity": "adsorption energy, which is negative where it binds. With its sign turned it's the barrier to desorption, if none lies in the way of adsorption", "eV": {"r²SCAN+rVV10": -0.46, "optB88-vdW": -0.52, "rev-vdW-DF2": -0.35, "RPBE": 0.27}, "agreement": "The slab's 3 methods with dispersion agree on the sign, and span 0.17 eV, or 37% of r²SCAN+rVV10's value. RPBE, without dispersion, has the opposite sign to r²SCAN+rVV10."}, "relaxed_poses_above_the_lowest_in_r²SCAN+rVV10_eV": "0.00, 0.01, 0.01, 0.02, 0.02, 0.02. These are the relaxations' own energies, before any search for a lower magnetic state.", "held_by": "no bond or hydrogen bond, going by distances", "shortest_distances_Å": {"its O to the face's H": 2.45}, "states": {"the surface alone": {"bonded_neighbours_Å": {"H86": "N85 1.01", "H96": "N95 1.01"}, "bader_charges_e": {"H86": 0.35, "H96": 0.35}, "moments_muB": {"cell": 0.28, "H86": 0.0, "H96": 0.0}, "work_function_eV": 2.92, "cell's_moment_by_method_muB": {"r²SCAN+rVV10": 0.3, "rev-vdW-DF2": 0.0, "optB88-vdW": 0.0, "RPBE": 0.0}, "dipole_e_Å": 1.13}, "the free molecule": {"bonded_neighbours_Å": {"Mo109": "C118 2.05, C110 2.05, C116 2.05, C114 2.05, C112 2.05, C120 2.05", "O111": "C110 1.14", "O115": "C114 1.14"}, "bader_charges_e": {"Mo109": 1.45, "O111": -1.18, "O115": -1.18}, "homo_lumo_gap_eV": {"r²SCAN+rVV10": 3.91}}, "the bound molecule": {"bonded_neighbours_Å": {"H86": "N85 1.01", "H96": "N95 1.01", "Mo109": "C120 2.05, C116 2.05, C118 2.05, C112 2.06, C110 2.06, C114 2.06", "O111": "C110 1.14", "O115": "C114 1.14"}, "bader_charges_e": {"H86": 0.36, "H96": 0.36, "Mo109": 1.45, "O111": -1.19, "O115": -1.19, "sum over the atoms from the gas": -0.06}, "moments_muB": {"cell": 0.27, "H86": 0.0, "H96": 0.0, "Mo109": 0.0, "O111": 0.0, "O115": 0.0}, "work_function_eV": 3.13, "dipole_e_Å": 1.03}}, "vibrations": {"method": "r²SCAN+rVV10, harmonic, with imaginary wavenumbers written as negative", "moving_atoms": "C6MoO6", "zero_point_energy_less_the_reactants_eV": 0.01, "wavenumbers_per_cm": [2137, 2054, 2054, 2037, 2020, 2020, 617, 615, 615, 528, 523, 523, 484, 484, 483, 422, 406, 405, 387, 387, 386, 343, 339, 339, 96, 92, 92, 80, 79, 75, 62, 61, 59, 30, 29, 28, 24, 11, 10]}, "positions_Å": "N85 -1.69 5.86 15.87; H86 -1.67 5.87 16.88; N95 -6.77 2.93 15.87; H96 -6.79 2.91 16.88; Mo109 -4.25 4.41 20.52; C110 -5.11 2.92 19.40; O111 -5.60 2.05 18.83; C112 -5.11 5.90 19.39; O113 -5.61 6.77 18.83; C114 -2.53 4.41 19.40; O115 -1.53 4.41 18.84; C116 -5.92 4.42 21.71; O117 -6.85 4.43 22.38; C118 -3.42 2.97 21.72; O119 -2.96 2.18 22.40; C120 -3.42 5.86 21.71; O121 -2.95 6.67 22.37"}, "notes_on_the_binding": ["In optB88-vdW the atoms' moments differ much from r²SCAN+rVV10's in the surface alone and the bound molecule.", "In rev-vdW-DF2 the atoms' moments differ much from r²SCAN+rVV10's in the surface alone and the bound molecule.", "In RPBE the atoms' moments differ much from r²SCAN+rVV10's in the surface alone and the bound molecule."], "reactions": [{"sort": "loss of its CO to the gas", "equation": "Mo(CO)₆ → Mo(CO)₅* + CO", "reacting_bonds": {"where_the_path's_search_began": "at an NH bonded to three Ta", "bonds_to_break": ["Mo109–C112"], "pairs_that_the_search_drew_together": ["Mo109–H86", "Mo109–N85"], "bonds_free_to_break_or_stay": ["N85–H86"]}, "outcome": "One saddle was found on the path.", "doubts": ["Some of these results are doubtful; see the notes after them."], "values": [{"quantity": "barrier, from the bound molecule to the highest saddle", "eV": {"r²SCAN+rVV10": 1.38, "optB88-vdW": 1.29, "rev-vdW-DF2": 1.36, "RPBE": 1.52}, "agreement": "The slab's 3 methods with dispersion span 0.09 eV, or 7% of r²SCAN+rVV10's value."}, {"quantity": "energy of the highest saddle, from the reactants apart", "eV": {"r²SCAN+rVV10": 0.91, "optB88-vdW": 0.77, "rev-vdW-DF2": 1.01, "RPBE": 1.79}, "agreement": "The slab's 3 methods with dispersion agree on the sign, and span 0.24 eV, or 26% of r²SCAN+rVV10's value. RPBE, without dispersion, has the same sign as r²SCAN+rVV10."}, {"quantity": "reaction energy with all the products on the surface, from the reactants apart", "eV": {"r²SCAN+rVV10": 0.47, "optB88-vdW": 0.35, "rev-vdW-DF2": 0.63, "RPBE": 1.81}, "agreement": "The slab's 3 methods with dispersion agree on the sign, and span 0.28 eV, or 60% of r²SCAN+rVV10's value. RPBE, without dispersion, has the same sign as r²SCAN+rVV10."}, {"quantity": "reaction energy with the by-product in the gas, from the reactants apart", "eV": {"r²SCAN+rVV10": 0.69, "optB88-vdW": 0.62, "rev-vdW-DF2": 0.82, "RPBE": 1.67}, "agreement": "The slab's 3 methods with dispersion agree on the sign, and span 0.20 eV, or 29% of r²SCAN+rVV10's value. RPBE, without dispersion, has the same sign as r²SCAN+rVV10."}, {"quantity": "desorption energy of the by-product, which includes the surface's relaxation afterwards, with no barrier searched for", "eV": {"r²SCAN+rVV10": 0.22, "optB88-vdW": 0.27, "rev-vdW-DF2": 0.19, "RPBE": -0.14}, "agreement": "The slab's 3 methods with dispersion agree on the sign, and span 0.08 eV, or 36% of r²SCAN+rVV10's value. RPBE, without dispersion, has the opposite sign to r²SCAN+rVV10."}], "notes": ["In optB88-vdW the atoms' moments differ much from r²SCAN+rVV10's in the surface before the step, the path's start, the saddle, the path's end and the surface after the step.", "In rev-vdW-DF2 the atoms' moments differ much from r²SCAN+rVV10's in the surface before the step, the path's start, the saddle, the path's end and the surface after the step.", "In RPBE the atoms' moments differ much from r²SCAN+rVV10's in the surface before the step, the path's start, the saddle, the path's end and the surface after the step."], "states": [{"state": "the path's start", "is": "a minimum", "energy_eV": -0.46, "lengths_Å": {"Mo109–C112": 2.06, "Mo109–H86": 3.64, "Mo109–N85": 4.65, "N85–H86": 1.01}, "bonded_neighbours_Å": {"N85": "H86 1.01, Ta73 2.10, Ta74 2.10, Ta77 2.10", "H86": "N85 1.01", "Mo109": "C118 2.05, C116 2.05, C120 2.05, C110 2.06, C112 2.06, C114 2.06", "C112": "O113 1.14, Mo109 2.06"}, "bader_charges_e": {"N85": -1.43, "H86": 0.34, "Mo109": 1.45, "C112": 0.92, "sum over the atoms from the gas": -0.06}, "moments_muB": {"cell": 0.27, "N85": 0.01, "H86": 0.0, "Mo109": 0.0, "C112": 0.0}, "work_function_eV": 3.13, "dipole_e_Å": 1.03}, {"state": "the saddle", "is": "a saddle", "energy_eV": 0.91, "lengths_Å": {"Mo109–C112": 3.38, "Mo109–H86": 2.95, "Mo109–N85": 3.93, "N85–H86": 1.02}, "imaginary_wavenumber_per_cm": 61, "bonded_neighbours_Å": {"N85": "H86 1.02, Ta73 2.09, Ta74 2.09, Ta77 2.09", "H86": "N85 1.02", "Mo109": "C118 1.93, C114 2.03, C110 2.04, C120 2.05, C116 2.06", "C112": "O113 1.13"}, "bader_charges_e": {"N85": -1.43, "H86": 0.35, "Mo109": 1.36, "C112": 1.15}, "moments_muB": {"cell": 0.43, "N85": 0.02, "H86": 0.0, "Mo109": -0.02, "C112": -0.01}, "work_function_eV": 4.55, "dipole_e_Å": 0.33}, {"state": "the path's end", "is": "a minimum", "energy_eV": 0.47, "lengths_Å": {"Mo109–C112": 4.78, "Mo109–H86": 2.42, "Mo109–N85": 3.18, "N85–H86": 1.02}, "bonded_neighbours_Å": {"N85": "H86 1.02, Ta73 2.09, Ta77 2.10, Ta74 2.11", "H86": "N85 1.02", "Mo109": "C118 1.94, C116 2.04, C114 2.04, C120 2.05, C110 2.05", "C112": "O113 1.13"}, "bader_charges_e": {"N85": -1.43, "H86": 0.33, "Mo109": 1.38, "C112": 1.2}, "moments_muB": {"cell": 0.3, "N85": 0.01, "H86": 0.0, "Mo109": 0.0, "C112": 0.0}, "work_function_eV": 4.43, "dipole_e_Å": 0.39}, {"state": "the surface after the step", "is": "a minimum", "lengths_Å": {"Mo109–H86": 2.42, "Mo109–N85": 3.18, "N85–H86": 1.02}, "bonded_neighbours_Å": {"N85": "H86 1.02, Ta73 2.09, Ta77 2.10, Ta74 2.11", "H86": "N85 1.02", "Mo109": "C118 1.94, C116 2.04, C110 2.04, C120 2.04, C114 2.05"}, "bader_charges_e": {"N85": -1.43, "H86": 0.33, "Mo109": 1.38}, "moments_muB": {"cell": 0.35, "N85": 0.01, "H86": 0.0, "Mo109": 0.0}, "work_function_eV": 4.47, "cell's_moment_by_method_muB": {"r²SCAN+rVV10": 0.4, "rev-vdW-DF2": 0.0, "optB88-vdW": 0.0, "RPBE": 0.0}, "dipole_e_Å": 0.37}, {"state": "the leaving gas", "is": "a molecule of CO", "bonded_neighbours_Å": {"C112": "O113 1.13"}, "bader_charges_e": {"C112": 1.21}, "homo_lumo_gap_eV": {"r²SCAN+rVV10": 7.82}}], "vibrations_at_its_top": {"method": "r²SCAN+rVV10, harmonic, with imaginary wavenumbers written as negative", "moving_atoms": "C6MoO6", "zero_point_energy_less_the_reactants_eV": -0.06, "wavenumbers_per_cm": [2136, 2095, 2030, 2002, 1972, 1968, 634, 599, 598, 552, 547, 521, 496, 484, 422, 416, 388, 388, 373, 369, 344, 204, 107, 104, 94, 86, 78, 73, 72, 67, 61, 47, 43, 28, 23, 17, 14, 10, -66]}, "positions_Å": {"the saddle": "Ta73 -2.54 4.39 14.64; Ta74 -2.54 7.32 14.64; Ta77 0.00 5.86 14.64; N85 -1.69 5.85 15.87; H86 -1.69 5.83 16.89; Mo109 -1.04 5.06 19.66; C110 -2.08 6.70 19.05; O111 -2.72 7.62 18.80; C112 2.17 4.64 18.69; O113 3.04 4.20 19.26; C114 -2.55 3.86 19.02; O115 -3.46 3.19 18.77; C116 0.39 6.31 20.45; O117 1.14 7.03 20.93; C118 -1.99 5.16 21.35; O119 -2.56 5.22 22.34; C120 -0.06 3.39 20.35; O121 0.45 2.45 20.77", "the surface after the step": "Ta73 -2.53 4.40 14.65; Ta74 -2.54 7.32 14.64; Ta77 0.00 5.86 14.64; N85 -1.69 5.86 15.89; H86 -1.74 6.10 16.89; Mo109 -1.43 4.71 18.85; C110 -2.67 6.33 18.98; O111 -3.36 7.24 19.12; C114 -3.04 3.45 18.88; O115 -3.94 2.74 18.98; C116 0.20 5.94 18.94; O117 1.12 6.61 19.06; C118 -1.40 4.64 20.78; O119 -1.39 4.61 21.93; C120 -0.18 3.10 18.86; O121 0.52 2.20 18.98"}, "notes_on_the_results": {"doubts": ["Its product is a neutral MoC₅O₅ with no bond to the face, which could desorb. That wasn't calculated, so its rate isn't that of anything's staying, and leaves out any escape before that product falls back.", "The single point of the saddle has a force of 0.12 eV/Å, where the run that made its structure had 0.03. That run had no spin, and the single point has moments.", "The single point of the path's end has a force of 0.20 eV/Å, where the run that made its structure had 0.03. That run had no spin, and the single point has moments.", "The single point of the surface after the step has a force of 0.13 eV/Å, where the run that made its structure had 0.02. That run had no spin, and the single point has moments."]}}], "rates": {"about": "Rates are by transition-state theory, from each named method's energies on r²SCAN+rVV10's structures, with a value for each temperature. The spread is the range of the methods' logarithms. rev-vdW-DF2 and optB88-vdW are close kin, so their agreement shows little. Gases are ideal, with their translation, rigid rotation, symmetry number and spin. Calculated vibrations are r²SCAN+rVV10's harmonic ones, of the whole molecule and of the surface's light atoms that it engages. A small imaginary one counts as real, and any under 50 cm⁻¹ is raised to that. Every site is taken to cover 0.2 nm², to match the calculated one, to ignore its neighbours and to trap each molecule that strikes it while it's empty. Desorption follows from that by detailed balance. “At once” marks a constant over kT/h, about 10¹³ s⁻¹, where this theory fails and no spread is given. A reaction's rate is how fast an unreacted site is converted for good, if that were its only reaction. A product can fall back until its by-product leaves, or until a further step uses it up, which is assumed to take a second. Only the time that a site spends unreacted is counted, so a rate can exceed that step's. The rate includes the wait for a molecule, so it can't exceed the collisions, and methods that all reach that limit may still differ on the barrier. Tunnelling, other conformers and a weakly bound molecule's free gliding are left out, so the spread isn't the whole error. These are single steps on an ideal face, and not rates of growth.", "celsius": [150, 250, 350, 450], "gas_pressure_Pa": 10, "log10_collisions_with_a_site_per_second": [4.2, 4.2, 4.1, 4.1], "the_whole_molecule": {"vibrations": "calculated", "entropy_of_adsorption_J_per_mol_K_at_250_C_and_1_bar": -164, "desorption": {"log10_rate_constant_per_second": {"r²SCAN+rVV10": [12.3, "at once", "at once", "at once"], "rev-vdW-DF2": ["at once", "at once", "at once", "at once"], "optB88-vdW": [11.5, 12.5, "at once", "at once"]}}, "log10_share_of_sites_taken_if_it_did_not_react": {"r²SCAN+rVV10": [-8.1, -8.9, -9.5, -9.9], "rev-vdW-DF2": [-9.4, -10.0, -10.4, -10.7], "optB88-vdW": [-7.3, -8.4, -9.0, -9.5], "spread": [2.1, 1.6, 1.4, 1.2]}}, "reactions": [{"equation": "Mo(CO)₆ → Mo(CO)₅* + CO", "vibrations": "calculated", "over_its_transition_state_from_the_bound_molecule": {"log10_prefactor_per_second_at_250_C": 13.9, "arrhenius_activation_energy_eV_at_250_C": {"r²SCAN+rVV10": 1.36, "rev-vdW-DF2": 1.34, "optB88-vdW": 1.28}, "log10_rate_constant_per_second": {"r²SCAN+rVV10": [-2.3, 0.8, 2.9, 4.5], "rev-vdW-DF2": [-2.1, 1.0, 3.1, 4.6], "optB88-vdW": [-1.3, 1.6, 3.6, 5.0], "spread": [1.0, 0.8, 0.7, 0.5]}}, "log10_reverse_rate_constant_per_second": {"r²SCAN+rVV10": [6.8, 7.9, 8.5, 9.0], "rev-vdW-DF2": [7.7, 8.5, 9.1, 9.5], "optB88-vdW": [7.1, 8.1, 8.7, 9.2], "spread": [0.9, 0.6, 0.6, 0.5]}, "desorption_of_its_by_product": {"log10_prefactor_per_second_at_250_C": 13.9, "arrhenius_activation_energy_eV_at_250_C": {"r²SCAN+rVV10": 0.13, "rev-vdW-DF2": 0.1, "optB88-vdW": 0.18}, "log10_rate_constant_per_second": {"r²SCAN+rVV10": [12.3, 12.6, 12.8, 12.9], "rev-vdW-DF2": [12.7, 12.9, 13.1, 13.2], "optB88-vdW": [11.8, 12.2, 12.5, 12.6], "spread": [0.9, 0.7, 0.6, 0.6]}}, "log10_chance_that_a_colliding_molecule_reacts_before_it_leaves": {"r²SCAN+rVV10": [-14.5, -12.3, -10.7, -9.5], "rev-vdW-DF2": [-15.7, -13.2, -11.5, -10.2], "optB88-vdW": [-12.8, -10.9, -9.5, -8.5], "spread": [2.9, 2.3, 2.0, 1.7]}, "log10_rate_per_site_per_second": {"r²SCAN+rVV10": [-10.3, -8.1, -6.6, -5.4], "rev-vdW-DF2": [-11.5, -9.0, -7.4, -6.1], "optB88-vdW": [-8.6, -6.7, -5.4, -4.5], "spread": [2.9, 2.3, 2.0, 1.6]}}]}, "notes_on_the_results": {"doubts": ["θ-TaN has the structure of WC, and isn't the usual hexagonal phase, ε. Barrier films are mostly cubic or amorphous. The full, ordered layer is an idealised ending."]}, "run_times": ["placing of the adsorbate's starts, by geometry alone: 4 s on 4 vCPUs (AMD EPYC).", "relaxations with a learned potential, and not DFT, 2 runs (121 atoms): 3 to 48 s each on one shared H100.", "anneals by molecular dynamics, and relaxations with a learned potential, and not DFT, 2 runs (119 to 121 atoms): 58 to 74 s each on one shared H100.", "search for poses with the learned potential PET-MAD-S 1.6.0 and D3 (121 atoms): 1,862 s on 16 vCPUs (AMD EPYC).", "r²SCAN+rVV10 relaxation, with the learned potential PET-MAD choosing the steps, 11 runs (108 to 121 atoms): 523 to 1,661 s each on 16 vCPUs (AMD EPYC, Intel Xeon).", "r²SCAN+rVV10 single point, with a search for lower electronic states, 9 runs (108 to 121 atoms): 5,243 to 15,820 s each on 32 vCPUs (AMD EPYC, Intel Xeon).", "r²SCAN+rVV10 relaxation of a molecule in the DFT code, with the learned potential PET-MAD choosing the steps, 2 runs (2 to 13 atoms): 27 to 85 s each on 8 vCPUs (AMD EPYC, Intel Xeon).", "r²SCAN+rVV10 single point of a molecule in the DFT code, with a search for lower electronic states, 2 runs (2 to 13 atoms): 34 to 46 s each on 8 vCPUs (AMD EPYC, Intel Xeon).", "search for the step's paths with the learned potential PET-MAD and D3(BJ) (121 atoms): 4,024 s on 16 vCPUs (Intel Xeon).", "r²SCAN+rVV10 search for saddles and their ends in the DFT code, with the learned potential PET-MAD choosing the steps (121 atoms): 5,428 s on 32 vCPUs (AMD EPYC).", "rev-vdW-DF2 single point of a molecule in the DFT code, with a search for lower electronic states, 2 runs (2 to 13 atoms): 25 to 35 s each on 8 vCPUs (AMD EPYC, Intel Xeon).", "optB88-vdW single point of a molecule in the DFT code, with a search for lower electronic states, 2 runs (2 to 13 atoms): 25 to 36 s each on 8 vCPUs (AMD EPYC, Intel Xeon).", "RPBE single point of a molecule in the DFT code, with a search for lower electronic states, 2 runs (2 to 13 atoms): 19 s each on 8 vCPUs (AMD EPYC, Intel Xeon).", "rev-vdW-DF2 single point, with a search for lower electronic states, 6 runs (108 to 121 atoms): 441 to 2,910 s each on 32 vCPUs (AMD EPYC, Intel Xeon).", "optB88-vdW single point, with a search for lower electronic states, 6 runs (108 to 121 atoms): 444 to 1,412 s each on 32 vCPUs (AMD EPYC, Intel Xeon).", "RPBE single point, with a search for lower electronic states, 6 runs (108 to 121 atoms): 358 to 1,358 s each on 32 vCPUs (AMD EPYC, Intel Xeon).", "r²SCAN+rVV10 force constants by finite differences in the DFT code, 4 runs (119 to 121 atoms): 6,722 to 11,927 s each on 16 vCPUs (AMD EPYC, Intel Xeon).", "r²SCAN+rVV10 force constants by finite differences in the DFT code, 2 runs (2 to 13 atoms): 242 to 432 s each on 8 vCPUs (AMD EPYC, Intel Xeon)."]}